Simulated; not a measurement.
{"material": "amorphous Fe₆₄Ni₂₁B₁₅", "nominal_atomic_percent": {"B": 15.0, "Fe": 64.0, "Ni": 21.0}, "how_its_cells_were_made": "The learned potential PET-OMat-S 1.0 cooled 4 melts of about 101 atoms (starting temperature 2600 to 3200 K) at 72 to 88 K/ps, with its pressure corrected to DFT's, to 45% of their starting temperature, and then to 300 K in a few ps. VASP, in r²SCAN at one k-point, with collinear spin from a ferromagnetic start, then relaxed each glass's atoms and volume at 0 K. So fast a quench leaves more disorder than a real glass has, and the composition may really crystallise or unmix.", "cell": "Number 2 of 4. One cell's values scatter about the glass's.", "atoms_in_the_cell": {"B": 14, "Fe": 63, "Ni": 21}, "structure": {"method": "A learned potential's quench, relaxed in r²SCAN by VASP.", "cubic_cell_side_angstrom": 10.194, "positions_angstrom": {"B": [[4.31, 4.81, 9.01], [6.66, 9.58, 4.05], [7.84, 8.83, 6.95], [4.63, 3.79, 6.09], [2.19, 1.81, 8.64], [7.49, 2.86, 7.26], [9.53, 3.19, 3.5], [2.67, 7.38, 1.71], [6.3, 8.39, 0.37], [5.7, 3.47, 4.74], [2.12, 2.45, 1.52], [1.71, 5.25, 4.71], [3.92, 1.4, 9.16], [9.78, 7.51, 9.9]], "Fe": [[5.52, 4.26, 0.53], [6.63, 6.86, 6.82], [2.72, 10.04, 8.15], [4.66, 9.71, 10.04], [9.49, 3.26, 1.38], [2.94, 8.18, 9.77], [8.02, 0.46, 5.26], [6.73, 6.36, 1.12], [7.85, 4.44, 2.61], [1.37, 4.41, 0.96], [8.93, 9.08, 8.82], [2.18, 0.43, 4.2], [8.75, 4.49, 7.39], [4.8, 5.95, 2.54], [7.67, 0.68, 7.64], [3.79, 2.41, 4.75], [0.75, 2.2, 10.15], [1.73, 1.64, 6.35], [9.81, 9.53, 6.5], [8.28, 8.43, 0.92], [10.1, 1.47, 4.57], [6.47, 7.98, 2.89], [8.62, 5.64, 5.25], [3.92, 0.22, 5.83], [4.86, 7.4, 5.07], [6.07, 9.42, 6.05], [0.04, 5.11, 3.16], [3.59, 3.8, 2.14], [4.5, 5.61, 7.08], [1.06, 7.82, 8.17], [0.98, 3.45, 8.05], [5.18, 0.43, 7.9], [5.79, 3.17, 2.77], [0.13, 3.82, 5.38], [4.17, 8.19, 7.43], [1.95, 8.98, 6.13], [0.44, 7.01, 4.76], [1.66, 3.15, 3.57], [3.94, 4.93, 4.46], [0.7, 9.33, 0.17], [6.35, 0.17, 1.97], [2.68, 7.92, 3.91], [3.49, 5.75, 0.54], [3.69, 1.35, 2.54], [6.35, 4.81, 8.48], [0.73, 0.94, 2.24], [5.13, 6.86, 9.34], [9.01, 0.69, 0.71], [2.69, 6.67, 6.02], [0.67, 5.67, 6.76], [3.13, 3.28, 9.89], [0.37, 0.67, 8.4], [7.88, 3.09, 4.9], [6.49, 5.72, 4.11], [2.58, 0.76, 0.31], [10.08, 5.41, 9.1], [2.62, 9.41, 2.03], [3.79, 2.67, 7.57], [7.88, 6.73, 9.14], [8.74, 2.55, 9.09], [8.57, 6.92, 3.09], [8.59, 9.61, 2.96], [0.5, 7.93, 2.24]], "Ni": [[4.61, 9.47, 3.66], [6.55, 4.49, 6.22], [9.1, 7.19, 7.09], [2.47, 5.59, 8.49], [1.3, 6.7, 0.35], [6.96, 0.3, 9.9], [7.19, 2.41, 0.89], [8.2, 1.76, 2.92], [5.91, 2.08, 6.35], [6.2, 2.43, 8.83], [8.01, 8.13, 5.02], [2.48, 4.12, 6.19], [9.28, 5.98, 1.08], [0.28, 9.29, 4.2], [4.58, 8.05, 1.5], [9.4, 2.08, 6.75], [4.94, 1.86, 0.65], [5.95, 1.26, 4.13], [6.46, 8.68, 8.47], [2.22, 5.79, 2.81], [7.91, 4.48, 10.13]]}}, "density": {"method": "The volume that VASP's r²SCAN gave after the learned potential's quench.", "known_error": "Against 31 measured amorphous metals it was 3% high on average, and its root-mean-square error in a change was 9%.", "g_per_cm3": 7.68}}